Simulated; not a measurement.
{"formula": "Ca2FePt4Ge3", "space_group": "P-4m2", "property": "magnetic ground state among collinear orders", "method": {"name": "r²SCAN", "program": "dft", "known_error": "On metals of V to Ni other than oxides and halides in our tests, it told rightly whether a magnet has a net moment or is an antiferromagnet in 82 of 96, made strong magnets' net moments 14% too large on average, and gave moments to 13 of 22 that have no magnetic order. Its competing phases and elements may have used any of our builds. Put on one zero, their energies agreed within 0.13 meV per atom in nine of ten, but about one magnetic run in fifty ended in another state."}, "notes": ["The moments are spins alone, and a site's is that within a sphere whose radius is about 0.4 of its atom's shortest bond.", "A label such as Pt1 counts that element's sites, in the structure's order.", "The values with spin–orbit coupling rest on a further run, with no atom moved and the spins started along c. All the others leave it out.", "Moments that are too large can reverse the polarisation's sign, as they do in iron.", "r²SCAN puts the magnetic metals Cr, Fe and Co too low in energy beside many of their compounds, so one that has been made can seem unstable, most of all where that element is among its competing phases.", "In our tests r²SCAN made most magnetic metals' net moments too large, a few by over half. A weak moment can be several times too large, and even a large one may not be real."], "caution": "Some of these results are doubtful; see the notes after them.", "values": {"magnetic_order": "ferromagnetic", "kind_of_order_is_decided_in_this_method": false, "net_moment_μB_per_formula_unit": 2.77, "magnetisation_T": 0.18, "site_moments_μB": {"Ca": -0.04, "Fe": 3.15, "Pt1": -0.07, "Pt2": -0.1, "Pt3": 0.13}, "spin_polarisation_at_fermi_level_percent": -8, "with_spin_orbit": {"sizes_of_spin_moments_μB": {"Fe": 3.16}, "net_spin_moment_μB_per_formula_unit": 2.94}, "without_it_on_the_same_k_points": {"sizes_of_spin_moments_μB": {"Fe": 3.16}, "net_spin_moment_μB_per_formula_unit": 2.99}, "list_of_orders": [{"order": "parallel spins", "energy_meV_per_magnetic_atom": 0}, {"order": "spins opposed in none of the Fe–Fe pairs at 4.18 Å and all at 10.50 Å", "energy_meV_per_magnetic_atom": 12.3}, {"order": "spins opposed in half of the Fe–Fe pairs at 4.18 Å and all at 10.50 Å", "energy_meV_per_magnetic_atom": 35}, {"order": "spins opposed in 1/4 of the Fe–Fe pairs at 4.18 Å and none at 10.50 Å", "energy_meV_per_magnetic_atom": 41}, {"order": "spins opposed in all of the Fe–Fe pairs at 4.18 Å and none at 10.50 Å", "energy_meV_per_magnetic_atom": 86}]}, "structure": {"cell": {"a": 4.181, "c": 10.501}, "sites": [["Ca", "2g", 0, 0.5, 0.2469], ["Fe", "1a", 0, 0, 0], ["Pt", "1c", 0.5, 0.5, 0.5], ["Pt", "1d", 0, 0, 0.5], ["Pt", "2g", 0, 0.5, 0.867], ["Ge", "1b", 0.5, 0.5, 0], ["Ge", "2g", 0, 0.5, 0.6368]], "relaxed_in": "r²SCAN", "starting_structure": "a calculated one from the Alexandria database"}, "ground_state": {"method": "r²SCAN", "program": "dft", "energy_above_hull_meV_per_atom": 32}, "notes_on_the_results": {"notes": ["By their coarse meshes of k-points, the list's energies can be several meV off.", "The polarisation is averaged over about 0.1 eV, and is negative since it favours the minority spin.", "The magnetic order is undecided, since the lowest states are too close to rank with confidence. One of them has opposed spins and no net moment, and the values are for another.", "This is the lowest state found from eight collinear starts. The list's distances and energies, per Fe, are from rougher runs with fewer k-points, on the structure relaxed from parallel spins. With the two compared states relaxed and with the full k-points, the best other state lies 3.1 meV per Fe higher. The list leaves out further states, from +48 up.", "The best other state, which lay at +12.3 meV per Fe in the rougher runs, has relaxed into a structure that differs from the ground state's by a strain of up to 1.6%. A start with parallel spins that is relaxed from there reaches no clearly lower form."]}}